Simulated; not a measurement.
{"formula": "CsErZnSe3", "space_group": "Cmcm", "property": "the gap in a hybrid made for molecules, with unscreened exchange at long range", "method": {"name": "a long-range corrected hybrid, starting from the crystal as relaxed in r²SCAN+rVV10", "program": "dft", "settings": {"hybrid": "CAM-B3LYP"}, "run_in": "CAM-B3LYP", "as_run": ["The DFT code calculated the crystal as relaxed in r²SCAN+rVV10, with no atom moved, in CAM-B3LYP, which has 19% exact exchange at short range and 65% at long range, with parameters fitted to molecules."], "in_general": "CAM-B3LYP (Yanai et al., 2004) and LC-ωPBE (Vydrov and Scuseria, 2006) lack a crystal's screening. Spin–orbit coupling and zero-point motion are left out. Allowing for those, in our tests CAM-B3LYP's gaps were 1 to 3 eV too wide in semiconductors and main-group oxides, and LC-ωPBE's 4 to 5, reaching 5 and 7 with partly filled d shells. CAM-B3LYP was within about 1 eV in alkali halides and alkaline-earth fluorides. The DFT code gives the levels and the moments. Our own scripts find the band edges, taking levels between the k-mesh's points from a like hybrid of shorter range.", "caveats": ["The 4f electrons of Er are held in the core, so these bands lack their levels, some of which may really lie inside a gap.", "Our PAW files hold the 4f electrons of Er in the core, as those of a trivalent ion, so its 4f moments and levels are left out unless a method treats that shell by name."]}, "notes": ["The DFT code calculated the crystal as relaxed in r²SCAN+rVV10, with no atom moved, in CAM-B3LYP, which has 19% exact exchange at short range and 65% at long range, with parameters fitted to molecules.", "The 4f electrons of Er are held in the core, so these bands lack their levels, some of which may really lie inside a gap."], "values": {"band_gap_by_CAM-B3LYP_in_eV": 5.76}, "structure": {"cell": {"a": 4.092, "b": 15.799, "c": 10.8}, "sites": [["Cs", "4c", 0, 0.2587, 0.25], ["Er", "4a", 0, 0, 0], ["Zn", "4c", 0, 0.5407, 0.25], ["Se", "4c", 0, 0.946, 0.25], ["Se", "8f", 0, 0.3817, 0.5564]], "relaxed_in": "r²SCAN+rVV10", "starting_structure": "a measured one from the Crystallography Open Database"}, "notes_on_the_results": {"notes": ["Band gap (CAM-B3LYP): 5.76 eV, indirect, from Γ to the zone-boundary point k = (0, 1, 0). The least direct gap is 5.79 eV, at Γ. r²SCAN+rVV10's own gap is 2.57 eV, and its least direct gap is 2.63 eV. Here k is in the reciprocal axes of the conventional cell."]}, "run_times": {"this_calculation": ["CAM-B3LYP single point (12 atoms, 48 k-points): 2.4 min on 16 vCPUs (Intel Xeon).", "The DFT code, double-range-separated hybrid single point with band energies (12 atoms, 48 k-points, bands at 1 k-point): 1.7 min on 16 vCPUs (AMD EPYC).", "Together these used 66 vCPU-minutes."]}}